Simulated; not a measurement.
{"formula": "Ca2In3Si2", "space_group": "C2/m", "property": "orbital make-up of the electronic states", "method": {"name": "r²SCAN, with Löwdin's projections of the states", "program": "our DFT code", "known_error": "In our tests on 61 crystals, our DFT code and VASP agreed within 0.05 eV on a centre and 1 point on a share nine times in ten, but another choice of orbitals often changes a share by 10 to 60% of itself, and typically moves a centre by 0.1 eV, or by 0.3 for an early metal's d and 0.7 for a metal's p."}, "notes": ["Our DFT code projects the states on free atoms' orbitals, made orthogonal by Löwdin's method, and our own script averages over energy, so counts and shares are approximate.", "A shell's centre is the mean energy of the middle 80% of its filled states, over all its element's atoms, and its marks are the means around their 10% and 90% points. Its count includes its share of the bonds, so a formally empty shell has one too.", "Energies are from the Fermi level, and states are counted down to −17 eV. A shell may have gaps between its marks, so its centre is a mean and needn't be a level. Weight in a distant band can pull a mark far out, and the centre too.", "Densities of states are of both spins, and are converged to about 5%, except beside narrow peaks and in dips. Those at the Fermi level are averaged over about 0.1 eV, so beside a steep edge they take in its tail.", "The rest of the states lies in shells that aren't named, such as most elements' outer s, or in no orbital, as between the atoms. Most metals' empty p shells aren't projected on, so their neighbours' counts and shares take in part of that weight.", "The empty d shell of Ca is projected on for the shares, and not for the counts.", "The d shell of Ca is wide enough to take in part of the neighbours' states, so its weight at the Fermi level can be too high.", "These states are calculated without spin–orbit coupling, which would split In 5p."], "values": {"filled_shells": {"In 5s": {"electrons_per_atom": 1.3, "centre_eV": -5.14, "lower_mark_eV": -8.7, "upper_mark_eV": -1.1}, "In 5p": {"electrons_per_atom": 2.1, "centre_eV": -3.19, "lower_mark_eV": -8.0, "upper_mark_eV": -0.6}, "Si 3p": {"electrons_per_atom": 3.3, "centre_eV": -2.92, "lower_mark_eV": -6.8, "upper_mark_eV": -0.7}}, "states_at_the_fermi_level_per_eV_per_atom": 0.33, "mean_states_per_eV_per_atom_in_ranges_from_the_fermi_level": {"−1.5 to 0 eV": 0.41, "−0.3 to 0 eV": 0.37, "0 to 0.3 eV": 0.36, "0 to 1.5 eV": 0.38}, "shares_at_the_fermi_level_percent": {"In 5p": 31, "Ca 3d": 27, "Si 3p": 21, "In 5s": 13, "the rest": 8}, "states_at_the_fermi_level_per_eV_per_atom_of_its_element": {"Ca 3d": 0.31, "In 5s": 0.1, "In 5p": 0.24, "Si 3p": 0.25}}, "structure": {"cell": {"a": 10.844, "b": 4.355, "c": 7.187, "beta": 101.82}, "sites": [["Ca", "4i", 0.3766, 0, 0.6645], ["In", "2a", 0, 0, 0], ["In", "4i", 0.3098, 0, 0.1515], ["Si", "4i", 0.0894, 0, 0.6218]], "relaxed_in": "r²SCAN", "starting_structure": "a calculated one from the Alexandria database"}, "ground_state": {"method": "r²SCAN", "program": "our DFT code", "energy_above_hull_meV_per_atom": 116, "magnetic_order": "none"}, "notes_on_the_results": {"notes": ["Within 1.5 eV of the Fermi level the density of states, per eV and atom and averaged over about 0.1 eV, is highest (0.51) at −0.55 eV. Within 1.5 eV of the Fermi level it is lowest (0.32) at +0.70 eV."]}, "run_times": {"this_property": ["Our DFT code, r²SCAN single point with density of states, 2 runs (7 atoms, 405 k-points, 2,560-point k-mesh for the density of states): 20 to 54 s each on 16 vCPUs.", "Of these, the runs added for the analysis of the shells (methods run: r²SCAN) used 5.3 vCPU-minutes.", "Of these, the runs added for the analysis of the Fermi level (methods run: r²SCAN) used 14 vCPU-minutes.", "A calculation may also rest on runs that weren't added for it."]}}